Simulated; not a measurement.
{"formula": "W3Al4Ge2", "space_group": "C2", "property": "optical response and colour of a metal", "method": {"name": "r²SCAN", "program": "dft", "known_error": "In our tests on 21 metals, its reflectance near 633 nm missed the measured one by 4 percentage points in the median, but by 19 to 28 in copper, TiN and AuAl₂, and in an earlier test by 38 in VN."}, "notes": ["The spectrum is that of independent particles, without local fields or spin–orbit coupling. The free electrons' damping isn't calculated, but taken as 0.1 eV. The transitions between bands are smeared by 0.1 eV, and their lifetimes, which would smooth peaks and dips, are left out.", "A reflectance is a flat surface's at normal incidence, and the colour is that of its mirror reflection in daylight. They and ε are means over polarisations. The film is free-standing and has that mean ε, and the sunlight is AM1.5G. The sphere is far smaller than the wavelength, and a value for a range is a mean over photon energy. The dip is the lowest clear local minimum from 390 to 750 nm, and its place is only rough.", "The lowest plasmon is taken as the first energy at which ε₁ rises through zero with an ε₂ under 2, or under 5 if that zero is sharp. The strongest peak of energy loss can lie far higher. Over 8 eV ε₁ often grazes zero, so the plasmon can be many eV wide, and another zero could have counted. Its energy hasn't been tested against measurement."], "values": {"unscreened_plasma_energy_of_free_electrons_eV": 2.88, "least_unscreened_plasma_energy_over_polarisations_eV": 2.26, "polarisation_of_plasmon_and_onset": "in the direction in which the crystal conducts best", "lowest_plasmon_eV": 20.29, "interband_onset_eV": null, "reflectance_percent": {"450 nm": 42, "550 nm": 44, "633 nm": 46, "650 nm": 45}, "permittivity_at_633_nm": {"ε1": 13, "ε2": 17}, "dip_in_reflectance": {"wavelength_nm": 480, "reflectance_percent": 41}, "interband_ε2": {"0.5 eV": 25, "0.75 eV": 15, "1 eV": 18, "1.25 eV": 20, "1.5 eV": 17, "2 eV": 17, "3 eV": 14, "5 eV": 19}, "colour_CIELAB": {"L*": 72, "a*": 2, "b*": 2, "C*": 3}, "sunlight_absorbed_by_an_opaque_piece_percent": 54, "daylight_through_a_10_nm_film_percent": 27, "width_of_hyperbolic_range_eV": 0.0, "absorption_of_a_small_sphere_in_water_um2_per_um3": {"400 to 700 nm": 8.9, "700 to 1350 nm": 4.4}, "mean_interband_ε2_from_800_to_2500_nm": 18}, "structure": {"cell": {"a": 4.826, "b": 8.36, "c": 6.69, "beta": 90.14}, "sites": [["W", "2a", 0, 0, 0], ["W", "4c", 0.2265, 0.7728, 0.6594], ["Al", "2a", 0, 0.3332, 0], ["Al", "2a", 0, 0.666, 0], ["Al", "4c", 0.2363, 0.1026, 0.6691], ["Ge", "4c", 0.2287, 0.44, 0.6705]], "relaxed_in": "r²SCAN", "starting_structure": "a calculated one from the Materials Project"}, "ground_state": {"method": "r²SCAN", "program": "dft", "energy_above_hull_meV_per_atom": 39, "magnetic_order": "none"}, "notes_on_the_results": {"notes": ["The free electrons' plasma energy is 2.88 eV (3.6 along c, 2.6 along a and 2.3 along b). The plasmon is given for light polarised in the direction in which the crystal conducts best. That polarisation's ε₁ first rises through zero at 0.76 eV, but with an ε₂ of 13 that is too damped to count as a plasmon. The lowest zero that is sharp, or has little loss, is the plasmon at 20.29 eV.", "Up to 8 eV, the mean ε₂ of the transitions between bands has local peaks of 20 at 1.2 eV and 20 at 5.6 eV. For light polarised in the direction in which the crystal conducts best, the ε₂ of the transitions between bands is already over 1 at 0.3 eV, the lowest energy that is looked at, so no onset is given. A clear window, in which it stays under 1 just above the plasmon, is looked for only where the plasmon lies under 5 eV.", "At 633 nm, depending on the polarisation, the reflectance runs from 44 to 47%, a contrast of 3 points.", "The absorption of a small sphere of it in water has no strong, clear peak between 0.5 and 5 eV, but rises to 24 μm² per μm³ by 5 eV. The sphere's plasmon needs ε₁ near −3.5 and a small ε₂.", "From 0.38 eV to 0.76 eV, ε₁ is negative for one polarisation and positive for another, and that is the widest of several such stretches. But to count as hyperbolic it has to be larger in size than ε₂ in both, and no such range is 0.05 eV wide. Within that stretch it comes nearest at 0.66 eV, where ε is −9.6 + 15i along c and 13 + 21i along b."]}, "run_times": {"this_property": ["r²SCAN single point with independent-particle optics (9 atoms, 486 k-points, 99 bands, k·p interpolation between the k-points): 2.0 min on 4 vCPUs (AMD EPYC)."]}}